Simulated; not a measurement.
{"formula": "Al2SiO5", "space_group": "P-1", "property": "point defect", "of": {"defect": "Si vacancy", "site": ["Si", "2i", 0.3106, 0.2912, 0.6684]}, "method": {"name": "r²SCAN supercell at one k-point, searched from several starting structures in PBEsol, corrected for its size, and set against HSE06's band edges", "program": "VASP 6.6.1, with our DFT code for the band edges and the permittivity, and pydefect 0.10.1 for the correction"}, "notes": ["Each charge's spin was chosen at a k-point that splits degenerate levels, and in PBEsol unless another came close there, so a higher one may be the true one. Only the nearest neighbours are listed, so longer bonds may be left out. An element's sites are numbered in the order in which the structure lists them.", "The remaining notes are on the crystal's structure and ground state.", "The gap in r²SCAN is typically 20 to 30% too narrow, by our tests."], "caution": "Some of these results are doubtful; see the notes after them.", "structure": {"cell": {"a": 5.572, "b": 7.126, "c": 7.851, "alpha": 74, "beta": 89.98, "gamma": 78.88}, "sites": [["Al", "2i", 0.042, 0.3246, 0.296], ["Al", "2i", 0.1405, 0.9004, 0.3864], ["Al", "2i", 0.3357, 0.1115, 0.083], ["Al", "2i", 0.4504, 0.7028, 0.6988], ["Si", "2i", 0.2065, 0.7037, 0.065], ["Si", "2i", 0.3106, 0.2912, 0.6684], ["O", "2i", 0.0344, 0.2911, 0.0533], ["O", "2i", 0.0711, 0.2823, 0.5547], ["O", "2i", 0.1392, 0.8785, 0.6307], ["O", "2i", 0.1669, 0.8914, 0.1524], ["O", "2i", 0.2558, 0.4983, 0.2309], ["O", "2i", 0.2555, 0.501, 0.7249], ["O", "2i", 0.3192, 0.1223, 0.3151], ["O", "2i", 0.3711, 0.1094, 0.8532], ["O", "2i", 0.4352, 0.7167, 0.9354], ["O", "2i", 0.4549, 0.7249, 0.4546]], "relaxed_in": "r²SCAN", "starting_structure": "a measured one from the Crystallography Open Database"}, "values": {"stable_charges": null, "transition_levels": null, "formation_energy_with_fermi_level_at_valence_band_top_eV": null, "formation_energy_with_fermi_level_in_mid_gap_eV": null}, "ground_state": {"method": "r²SCAN", "program": "our DFT code", "energy_above_hull_meV_per_atom": 0, "magnetic_order": "none"}, "notes_on_the_results": {"notes": ["Charges from +4 to −4 were calculated, in a supercell of 96 atoms whose images lie 9.6 Å apart. There, at one mean-value k-point, away from Γ, VASP relaxed 174 defect structures with PBEsol, and then, with r²SCAN, the best at each charge that the defect held. A relaxation stops, often at its first step in the second functional, once it is predicted to gain under 4 meV more in the first or 8 meV in the second, and that gain is counted. One that runs out of steps may have up to 50 meV left. The size correction (after Kumagai and Oba) uses a static permittivity of 7.7 to 8.3 by axis. Each of two sites of Si had its own search through the charges. The numbers here are for the site Si2, on which the defect costs least in PBEsol at a charge of −4.", "The band edges are HSE06's, by our DFT code, 7.7 eV apart. Aligned by the mean electrostatic potential, HSE06's valence-band top lies 0.93 eV below r²SCAN's, and its conduction-band bottom 0.14 eV above r²SCAN's, whose gap is 6.63 eV with the supercell's settings. Unless it is said below, a deep level stays put while those edges move, so its depth changes by that edge's shift.", "The defect's levels aren't settled, since at a charge of −3 a run didn't finish or didn't settle.", "The study goes on without counting those runs of the defect, so none of the numbers below is settled. As the Fermi level rises through the gap, the defect's charge goes from +3 to +2, then +1, then 0, then −1, then −3, then −4. (+3/+2) lies 0.22 eV above the valence-band top and 7.48 eV below the conduction-band bottom. (+2/+1) lies 1.60 eV above the valence-band top and 6.10 eV below the conduction-band bottom. (+1/0) lies 2.64 eV above the valence-band top and 5.05 eV below the conduction-band bottom. (0/−1) lies 3.04 eV above the valence-band top and 4.66 eV below the conduction-band bottom. (−1/−3) isn't settled: it comes out 3.14 eV above the valence-band top and 4.55 eV below the conduction-band bottom, but would move towards the trapped hole's level by as much as that one is too deep, divided by its change of charge. The crossing (−1/−4) doesn't depend on that, and lies 3.72 eV above the valence-band top. (−3/−4) lies 4.87 eV above the valence-band top and 2.83 eV below the conduction-band bottom: its hole traps itself on a single O (one with 2 Al neighbours). That comes from the closed shell's own orbital, counted from the band edge, which avoids the self-interaction that spreads such a carrier. This level moves with that edge, so HSE06's shift is no part of its depth.", "At a charge of −4, one Si atom nearby moves 1.7 Å, to lie between two empty sites, and then has 6 O at 1.78 to 1.92 Å. At a charge of −1, with three unpaired electrons and 86% of the atoms' spin on four O, its 4 nearest O (at first 1.64 Å away) move about 0.15 Å outwards. At a charge of 0, with two unpaired electrons and 82% of the atoms' spin on three O, its 4 nearest O (at first 1.64 Å away) move by up to 0.2 Å outwards and 0.4 Å inwards, and two O have formed a bond of 1.33 Å. At a charge of +1, with one unpaired electron and 67% of the atoms' spin on one O, one O atom nearby moves 1.6 Å, into the empty site, and then has 2 O at 1.41 to 1.50 Å. At a charge of +2, one O atom nearby moves 1.4 Å, into the empty site, and then has 2 O at 1.43 Å, while one other O atom moves 1.3 Å towards the site, and 4 atoms have between them formed 3 O–O bonds of 1.43 Å. At a charge of −3 the defect has the trapped hole. 89% of its orbital is on one O. The O's 2 bonds to Al, of 1.73 Å, lengthen by 0.14 Å.", "Formation energy, not settled: 5.58 eV with the Fermi level in mid-gap (3.34 eV at the valence-band top and −8.79 eV at the conduction-band bottom), under the conditions of growth that favour the defect most, with a chemical potential, counted from the element at 0 K, of −6.91 eV for Si, in equilibrium with O₂ gas at 1000 K and 1 bar and solid Al₂O₃ from the Materials Project. Under the conditions that favour it least, it costs 6.91 eV more. Where the energy is below zero, the defect would form until it had moved the Fermi level.", "At a charge of −1 the defect can capture an electron from the conduction-band bottom, which frees 4.34 eV. Its luminescence isn't settled, since its levels aren't, so these numbers are only for information. The atoms then move, by 1.0 amu^½ Å in mass-weighted distance, and give 0.91 eV to phonons, so the emission peaks at 3.44 eV. Of that relaxation, 0.44 eV is the correction for the cell's size, mostly for the ions' polarisation beyond it. The motion and its forces are only those within the cell. By the forces that set off that motion, the phonons' mean energy is 83 meV, and so the Huang–Rhys factor is 11. That makes the band 0.65 eV wide at half its height in the cold, and 0.67 eV at 300 K. The two states' parabolas cross 3.2 eV up, which is the classical barrier to capture without light. Any error in HSE06's gap passes into these energies. This capture is at the level (−1/−2), 3.35 eV above the valence-band top and 4.34 eV below the conduction-band bottom. That isn't among the levels above, since the state at a charge of −2 misses being stable by 0.21 eV where it comes nearest. In that state, with two unpaired electrons and 87% of the atoms' spin on four O, its 4 nearest O (at first 1.64 Å away) move about 0.15 Å outwards.", "At a charge of +2 at least one starting structure didn't settle, or rearranged the whole cell, and is left out. At a charge of −2 or above, the vacancy's holes can bond the anions around it in many ways. So further starting structures brought those anions together, or moved one towards the empty site. The most promising new structures, if any, were also relaxed in r²SCAN, and count where it finds them clearly lower. A still lower one isn't ruled out. That near the valence-band top, and at so high a charge, (+3/+2) may not lie in the gap at all, given the error of the correction for the cell's size.", "The levels on the other site are only for information, and are from r²SCAN's energies, counted from HSE06's valence-band top. On Si1 it costs 0.60 eV less in mid-gap, and has (+3/+2) at 0.26 eV; (+2/+1) at 1.81 eV; (+1/0) at 2.23 eV; (0/−1) at 2.61 eV; (−1/−2) at 2.94 eV; (−2/−3) at 3.63 eV; (−3/−4) at 5.45 eV."], "on_the_method": {"known_error": "This sort of defect wasn't checked systematically, but donors' levels deeper than 0.1 eV were 0.4 eV from measured ones on average, and anion vacancies' 0.6 eV; formation energies were 0.5 eV off for Schottky and Frenkel pairs, nearly all in halides, and a like calculation of neutral oxygen vacancies was 0.8 eV off."}}, "run_times": {"this_property": ["Our DFT code, r²SCAN single point (32 atoms, 36 k-points): 6 s on 16 vCPUs (AMD EPYC).", "Our DFT code, HSE06 single point with band energies (32 atoms, 24 k-points, bands at 5 k-points): 2.2 min on 16 vCPUs (AMD EPYC).", "Our DFT code, r²SCAN single point with band energies (32 atoms, 72 k-points, bands at 4 k-points): 13 s on 16 vCPUs (AMD EPYC).", "Our DFT code, r²SCAN DFPT Γ-point phonons, permittivity and Born charges with their ground state (32 atoms, 36 k-points, further k-points of its own for the field's response): 88 s on 16 vCPUs (AMD EPYC).", "pydefect, finite-size charge corrections, 178 runs: 2 to 5 s each on 4 vCPUs, summing to 8.0 min.", "Its runs, timed or not, include those on the perfect crystal, and any on an element, but not those behind its hull of competing phases."]}}